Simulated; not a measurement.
{"formula": "Sc8IrAl2", "space_group": "Immm", "property": "Bader charges", "method": {"name": "r²SCAN, with Bader's analysis of the density", "program": "our DFT code", "known_error": "In our tests on over 100 crystals, our DFT code's and VASP's mean charges of an element differed by 0.01 e in the median, and by about 0.3 e at most, in perchlorates, where our DFT code's match a calculation with all the electrons."}, "notes": ["Sites are numbered by element in the order of the structure's list, and are given only where an element's atoms differ by 0.05 e or more.", "A Bader charge is not an oxidation state: in a salt it's usually smaller, and in an alloy it also counts how the atoms share the space.", "Our own script averages the atoms' charges, and gives any maximum of the density on a bond between two like atoms of a non-metal or metalloid to those atoms.", "Electrons between the atoms, as in an electride, count as an atom's unless the density has a maximum there.", "The values leave out spin–orbit coupling.", "The remaining notes are on the crystal's structure and ground state.", "r²SCAN can give a metal moments that are too large, or that the real one lacks, and can choose the wrong order."], "structure": {"cell": {"a": 4.943, "b": 6.508, "c": 14.715}, "sites": [["Sc", "4g", 0, 0.2493, 0], ["Sc", "4i", 0, 0, 0.1879], ["Sc", "8l", 0, 0.2367, 0.3676], ["Ir", "2b", 0, 0.5, 0.5], ["Al", "4j", 0.5, 0, 0.3142]], "relaxed_in": "r²SCAN", "starting_structure": "a calculated one from the Alexandria database"}, "values": {"mean_charges_e": {"Sc": 1.15, "Ir": -3.8, "Al": -2.7}, "charges_of_unlike_sites_e": {"Sc1": 1.2, "Sc2": 1.06, "Sc3": 1.17}, "mean_basin_volumes_Å3": {"Sc": 14.7, "Ir": 41.1, "Al": 39.0}}, "ground_state": {"method": "r²SCAN", "program": "our DFT code", "energy_above_hull_meV_per_atom": 54, "magnetic_order": "ferromagnetic"}, "run_times": {"this_property": ["Our DFT code, r²SCAN single point with Bader charges (11 atoms, 480 k-points, spin-polarised): 44 s on 16 vCPUs (AMD EPYC)."]}}